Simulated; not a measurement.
{"formula": "SrCu5Zn7", "space_group": "Imm2", "property": "plasma frequency and Fermi velocity", "method": {"name": "r²SCAN", "program": "The DFT code and BoltzTraP2 26.3.1", "known_error": "In our tests on 28 metals, its plasma frequencies missed the measured ones by 13% in the median and were mostly too high, most of all in the magnets Fe and FeSn, at 1.7 and 2.6 times the measured."}, "notes": ["BoltzTraP2 interpolated the bands from 9428 irreducible k-points. The sums over the Fermi surface are at 300 K, without spin–orbit coupling. The plasma frequency is Drude's, unscreened. All electrons are taken to have one mean free path λ, which isn't calculated. Correlations that make electrons heavier are left out."], "structure": {"cell": {"a": 4.881, "b": 8.882, "c": 8.816}, "sites": [["Sr", "2a", 0, 0, 0], ["Cu", "2b", 0, 0.5, 0.2684], ["Cu", "8e", 0.25, 0.2499, 0.2556], ["Zn", "2a", 0, 0, 0.3559], ["Zn", "2a", 0, 0, 0.6527], ["Zn", "2b", 0, 0.5, 0.7397], ["Zn", "4d", 0, 0.2713, 0.5038], ["Zn", "4d", 0, 0.3535, 0.011]], "relaxed_in": "r²SCAN", "starting_structure": "a calculated one from the Alexandria database"}, "values": {"plasma_frequency_eV": 5.22, "rms_fermi_velocity_1e5_m_per_s": 6.48, "resistivity_times_mean_free_path_1e-16_ohm_m2": 12.9, "lowest_plasma_frequency_eV": 5.15, "highest_plasma_frequency_eV": 5.37, "resistivity_times_mean_free_path_along_best_axis_1e-16_ohm_m2": 12.4, "resistivity_times_mean_free_path_along_worst_axis_1e-16_ohm_m2": 13.7}, "ground_state": {"method": "r²SCAN", "program": "dft", "energy_above_hull_meV_per_atom": 50, "magnetic_order": "none"}, "notes_on_the_results": {"notes": ["The plasma frequency is 5.37 eV along c, 5.15 along a and 5.15 along b, with a root mean square of 5.22. On their own k-mesh, these sums have 0.37 states per eV and atom at the Fermi level.", "The resistivity times λ is 12.4 × 10⁻¹⁶ Ω m² along a, 12.6 along c and 13.7 along b, with a harmonic mean of 12.9."]}, "run_times": {"this_property": ["r²SCAN single point with band energies, 23 runs (13 atoms, 256 k-points): from 14 s (bands at 72 k-points) to 78 s (bands at 1,048 k-points) on 16 vCPUs (AMD EPYC), summing to 21 min.", "BoltzTraP2, band interpolation and Boltzmann transport, 4 runs (13 atoms): from 9 s (7 bands, 72 irreducible k-points) to 12 s (8 bands, 1,220 irreducible k-points) on 4 vCPUs (AMD EPYC), summing to 42 s.", "BoltzTraP2, band interpolation and Boltzmann transport, 2 runs (13 atoms, 8 bands): 69 s (3,357 irreducible k-points) and 6.2 min (9,428 irreducible k-points) on 32 vCPUs (AMD EPYC).", "Together these used 9.5 vCPU-hours."]}}